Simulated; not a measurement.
{"material": "amorphous SiO₂/largely crystalline HfO₂ with an oxide layer of 50% Li and 50% P", "family": "dipole layers between amorphous silica and largely crystalline hafnia", "design": {"dopant": "Li", "codopant": "P", "share": 50}, "added_cations_1e14_per_cm2": {"Li": 3.63, "P": 3.63}, "method": "Learned potentials made this structure. NEP89 quenched the two films, and PET-MAD relaxed them, and then, with every mass set to 25 u, melted the middle of the stack at 5000 K, held it at 3200 K for 4.5 ps, cooled it to 1400 K in 9 ps and then to 100 K, and relaxed it. r²SCAN at 500 eV (PAW, Γ point, dipole correction) then relaxed it for up to 12 steps, towards 0.12 eV/Å. Atoms tagged 0 stayed where the potentials put them, and those tagged 2 moved as one body. The undoped stacks' and crystalline oxides' values were calculated beforehand in the DFT code, with the same PAW files. A threshold shift is the vacuum step of a blank, which is the same stack with a layer of HfO₂, less this stack's. In trials with P alone, no chain of bonds joined the silica to the hafnia in 3 of 16 cells. The shift of such a cell is that of two separate faces with the oxide between them, and not of a bonded gate stack.", "check_against_measurements": "This method missed its check: for six elements, differences between mean shifts were 0.32 V off, where 0.25 was allowed and predicting no change gives 0.44. That supports a large change's direction, and not its size. The other quantities are unchecked. No measured shift was compared for Li. No measured shift was compared for P.", "limits": "There is no silicon channel, gate metal or fixed charge, and the layer was put at the interface by hand. The potentials have no explicit long-range electrostatics. PET-MAD's energies favour large dipoles more than r²SCAN's do, so it probably exaggerates differences between layers. The slab's free faces can set its gap. The melt's height is fixed by an assumed volume for each oxide, which the added thickness mostly repeats.", "note": "This is one small glass. Its step scatters from glass to glass by 0.6 to 1.2 V, depending on the layer, so only the mean of many is a prediction. A state's shares are as the DFT code divides it among the atoms, and another division would give other shares.", "zero_of_the_shifts": "The blank only adds HfO₂ to HfO₂, which should shift nothing, yet its vacuum step lies 0.26 ± 0.05 V from that of the stack with no layer, for an unknown cause. So the zero of these shifts is unsure by about that much, and those from the blank were mostly more negative than the measured ones.", "threshold_shift_of_all_cells_V": {"mean": -0.717, "standard_error": 0.1, "cells": 127, "mean_from_the_stack_with_no_layer": -0.445}, "r2SCAN": {"vacuum_step_hafnia_less_silica_eV": -2.346, "slab_gap_eV": 3.485, "highest_filled_state_shares": {"O": 0.96, "Si": 0.04, "Hf": 0.0, "P": 0.0, "Li": 0.0}, "lowest_empty_state_shares": {"O": 0.4, "Si": 0.0, "Hf": 0.6, "P": 0.0, "Li": 0.0}, "threshold_shift_V": 0.651, "largest_force_left_eV_per_angstrom": 0.103, "dopants": {"Li": {"effective_coordination_number": 2.74, "oxygen_bond_angstrom": 1.921, "share_of_its_oxygens_on_Si": 0.0, "share_of_its_oxygens_on_Hf": 0.8}, "P": {"effective_coordination_number": 3.95, "oxygen_bond_angstrom": 1.54, "share_of_its_oxygens_on_Si": 0.19, "share_of_its_oxygens_on_Hf": 0.69}}, "Si_O_Si_bridges": 46, "oxygens_on_one_Si": 5, "O_O_bonds": 0}, "structure_from_the_learned_potentials": {"cell_angstrom": [10.5, 10.5, 29.0], "elements": "O O O O O Si Si O O O O O O O Si O O Si O O O Si Si Si Si O O Si O O O Si O Si O O O O O O O Si O O O Si O Si O O Si Si O O Si O Si O O Si Si O O O Si O Si O O Si O Si O O O O Hf Hf O Hf Hf O O O O O O O O Hf O O Hf Hf O Hf O Hf Hf O O O Hf O Hf Hf O Hf O Hf O O O O Hf O Hf Hf O Hf O Hf O Hf O O O O O O O O O O O O O O O Hf Hf Hf O O P O Li O Li O Li O O O P O O O O O P P O Li", "tags": "00010000110000011110000101110100111110010010011010111110110100111001111021121221221111122221212221111121122211212212122211121112221211222121211211111111111111111111", "positions_angstrom": [[8.595, 2.858, 5.261], [7.49, 2.323, 7.572], [4.572, 2.184, 7.856], [4.049, 6.69, 12.221], [8.938, 7.068, 8.513], [7.246, 3.088, 6.162], [4.482, 1.883, 6.267], [7.182, 4.684, 6.445], [7.252, 3.602, 11.856], [4.65, 0.235, 9.532], [0.291, 10.341, 7.926], [3.583, 8.041, 5.81], [9.866, 8.601, 6.22], [5.073, 6.066, 6.374], [10.054, 2.414, 5.864], [9.95, 4.427, 11.723], [2.006, 5.11, 12.06], [4.876, 1.838, 9.432], [9.971, 2.836, 15.434], [5.875, 2.416, 5.583], [7.478, 7.368, 6.411], [3.532, 6.531, 6.414], [8.811, 2.454, 8.494], [4.215, 8.272, 11.782], [6.568, 6.095, 6.948], [8.764, 3.66, 9.53], [2.212, 10.286, 10.52], [2.647, 0.924, 14.678], [2.935, 6.519, 7.934], [3.53, 5.161, 9.948], [10.207, 0.818, 5.526], [3.209, 9.513, 6.397], [0.025, 1.644, 17.637], [9.942, 8.532, 11.646], [0.478, 9.472, 12.463], [2.07, 0.806, 13.168], [9.044, 1.138, 9.421], [2.65, 5.409, 5.6], [6.499, 6.269, 8.569], [6.313, 2.276, 10.077], [4.184, 0.282, 6.022], [2.167, 3.931, 6.141], [0.972, 5.523, 9.701], [8.343, 9.506, 8.038], [10.048, 2.59, 7.474], [7.688, 6.765, 9.536], [4.105, 2.574, 10.66], [9.527, 10.202, 8.936], [8.101, 5.769, 10.695], [0.786, 3.398, 5.437], [3.568, 5.198, 11.558], [1.946, 10.067, 12.131], [9.842, 9.217, 10.182], [3.902, 8.327, 10.214], [0.599, 5.514, 11.302], [2.064, 4.099, 7.775], [3.423, 9.715, 9.526], [3.077, 9.025, 12.626], [1.741, 9.798, 5.802], [8.465, 4.235, 11.015], [8.673, 8.107, 7.244], [3.147, 9.31, 7.999], [0.07, 7.032, 11.625], [5.647, 8.869, 12.225], [7.036, 7.973, 12.104], [3.262, 2.797, 5.736], [2.335, 5.307, 8.846], [7.105, 7.952, 10.456], [8.522, 8.592, 12.465], [5.651, 2.984, 11.515], [6.701, 6.773, 13.131], [0.245, 10.005, 6.336], [4.044, 2.769, 23.672], [10.218, 6.321, 19.97], [2.287, 8.006, 19.43], [1.602, 2.768, 23.732], [6.644, 2.967, 18.252], [2.751, 4.518, 23.307], [9.251, 8.018, 21.718], [9.632, 1.025, 19.541], [0.163, 6.267, 22.208], [9.292, 9.773, 23.668], [7.395, 5.055, 19.021], [3.721, 9.971, 18.157], [8.059, 6.237, 16.522], [2.218, 4.932, 19.309], [5.161, 4.404, 17.923], [9.291, 2.772, 23.671], [6.85, 2.77, 23.725], [2.75, 1.018, 23.306], [6.531, 1.02, 21.907], [8.207, 2.566, 19.495], [7.997, 4.52, 23.299], [1.422, 3.494, 18.284], [1.602, 9.766, 23.731], [0.165, 2.77, 22.202], [9.254, 1.026, 21.714], [5.017, 6.674, 14.281], [4.345, 0.966, 19.338], [5.264, 9.778, 20.156], [3.273, 10.179, 15.423], [5.841, 0.74, 15.033], [2.75, 8.017, 23.308], [7.237, 9.461, 16.65], [9.138, 4.671, 16.117], [5.413, 6.27, 22.198], [6.527, 4.52, 21.908], [7.998, 8.019, 23.3], [5.081, 7.867, 17.632], [4.196, 8.224, 19.41], [4.003, 1.02, 21.72], [2.108, 4.533, 16.637], [6.851, 6.27, 23.724], [4.044, 9.772, 23.678], [6.376, 6.244, 17.58], [4.002, 8.024, 21.721], [0.496, 7.807, 18.87], [8.0, 1.02, 23.298], [1.279, 1.019, 21.916], [0.166, 9.768, 22.201], [4.984, 6.308, 19.944], [9.136, 4.489, 19.64], [5.629, 1.266, 17.849], [5.413, 2.77, 22.199], [1.277, 6.951, 17.104], [10.103, 4.496, 17.859], [0.184, 2.848, 19.999], [1.277, 4.52, 21.921], [1.604, 6.267, 23.739], [4.046, 6.27, 23.675], [3.756, 2.123, 14.615], [6.852, 9.771, 23.726], [8.153, 10.394, 18.751], [0.052, 9.742, 19.952], [9.248, 4.526, 21.716], [4.0, 4.524, 21.718], [9.292, 6.269, 23.68], [5.31, 2.805, 20.074], [1.279, 8.014, 21.919], [4.077, 4.476, 19.628], [5.412, 9.771, 22.202], [4.96, 9.73, 16.422], [5.544, 5.741, 15.843], [6.529, 8.021, 21.909], [5.332, 2.03, 14.337], [2.814, 6.361, 15.095], [7.707, 0.436, 15.442], [0.326, 5.629, 15.258], [10.106, 8.984, 15.703], [2.996, 2.434, 18.866], [4.547, 4.15, 16.033], [5.549, 1.867, 12.806], [7.503, 7.95, 18.678], [1.467, 1.455, 15.691], [10.451, 1.546, 16.045], [7.767, 3.372, 16.755], [9.555, 8.715, 17.508], [5.153, 8.394, 15.005], [4.793, 4.341, 12.172], [9.671, 0.332, 15.61], [1.668, 5.908, 15.984], [8.087, 9.119, 17.872], [5.849, 3.296, 14.902], [7.866, 7.898, 20.454]]}, "structure_after_r2SCAN": {"cell_angstrom": [10.5, 10.5, 29.0], "elements": "O O O O O Si Si O O O O O O O Si O O Si O O O Si Si Si Si O O Si O O O Si O Si O O O O O O O Si O O O Si O Si O O Si Si O O Si O Si O O Si Si O O O Si O Si O O Si O Si O O O O Hf Hf O Hf Hf O O O O O O O O Hf O O Hf Hf O Hf O Hf Hf O O O Hf O Hf Hf O Hf O Hf O O O O Hf O Hf Hf O Hf O Hf O Hf O O O O O O O O O O O O O O O Hf Hf Hf O O P O Li O Li O Li O O O P O O O O O P P O Li", "tags": "00010000110000011110000101110100111110010010011010111110110100111001111021121221221111122221212221111121122211212212122211121112221211222121211211111111111111111111", "positions_angstrom": [[8.595, 2.858, 5.261], [7.49, 2.323, 7.572], [4.572, 2.184, 7.856], [4.335, 6.574, 12.087], [8.938, 7.068, 8.513], [7.246, 3.088, 6.162], [4.482, 1.883, 6.267], [7.182, 4.684, 6.445], [7.366, 3.602, 11.802], [4.868, 0.168, 9.416], [0.291, 10.341, 7.926], [3.583, 8.041, 5.81], [9.866, 8.601, 6.22], [5.073, 6.066, 6.374], [10.054, 2.414, 5.864], [10.036, 4.497, 11.735], [2.121, 5.172, 12.056], [4.988, 1.79, 9.382], [10.697, 2.692, 15.143], [5.875, 2.416, 5.583], [7.478, 7.368, 6.411], [3.532, 6.531, 6.414], [8.811, 2.454, 8.494], [4.378, 8.162, 11.711], [6.568, 6.095, 6.948], [8.882, 3.676, 9.514], [2.457, 10.272, 10.52], [3.266, 0.785, 14.6], [2.935, 6.519, 7.934], [3.55, 5.044, 9.916], [10.207, 0.818, 5.526], [3.209, 9.513, 6.397], [0.581, 1.52, 17.405], [10.09, 8.622, 11.641], [0.662, 9.563, 12.433], [2.54, 0.689, 13.159], [9.029, 1.132, 9.422], [2.65, 5.409, 5.6], [6.499, 6.269, 8.569], [6.42, 2.342, 9.951], [4.184, 0.282, 6.022], [2.167, 3.931, 6.141], [1.012, 5.603, 9.725], [8.343, 9.506, 8.038], [10.048, 2.59, 7.474], [7.705, 6.77, 9.513], [4.234, 2.409, 10.678], [9.527, 10.202, 8.936], [8.161, 5.782, 10.65], [0.786, 3.398, 5.437], [3.68, 5.126, 11.523], [2.189, 10.005, 12.108], [9.954, 9.239, 10.164], [4.106, 8.287, 10.142], [0.694, 5.582, 11.333], [2.064, 4.099, 7.775], [3.61, 9.682, 9.481], [3.162, 8.793, 12.549], [1.741, 9.798, 5.802], [8.569, 4.27, 10.982], [8.673, 8.107, 7.244], [3.147, 9.31, 7.999], [0.179, 7.101, 11.693], [5.766, 8.813, 12.227], [7.223, 8.045, 12.029], [3.262, 2.797, 5.736], [2.335, 5.307, 8.846], [7.241, 8.032, 10.397], [8.66, 8.749, 12.439], [5.798, 2.921, 11.435], [7.049, 6.719, 12.909], [0.245, 10.005, 6.336], [4.856, 2.642, 23.409], [11.005, 6.182, 19.705], [3.048, 7.798, 19.163], [2.414, 2.641, 23.469], [7.404, 2.804, 18.021], [3.563, 4.39, 23.044], [10.064, 7.89, 21.455], [10.359, 0.89, 19.291], [0.975, 6.14, 21.945], [10.104, 9.645, 23.405], [8.164, 4.903, 18.741], [4.438, 9.823, 17.979], [8.741, 6.064, 16.207], [2.972, 4.76, 19.005], [5.916, 4.226, 17.68], [10.104, 2.645, 23.408], [7.662, 2.642, 23.462], [3.562, 0.89, 23.043], [7.343, 0.893, 21.644], [8.958, 2.437, 19.284], [8.809, 4.392, 23.036], [2.176, 3.322, 17.996], [2.414, 9.639, 23.468], [0.977, 2.642, 21.939], [10.066, 0.899, 21.451], [5.465, 6.527, 14.117], [5.097, 0.826, 19.11], [6.06, 9.642, 19.907], [3.917, 10.023, 15.281], [6.479, 0.555, 14.794], [3.563, 7.889, 23.045], [7.982, 9.327, 16.391], [9.833, 4.497, 15.853], [6.225, 6.143, 21.935], [7.339, 4.393, 21.645], [8.81, 7.891, 23.037], [5.849, 7.737, 17.436], [4.957, 8.081, 19.191], [4.816, 0.893, 21.457], [2.81, 4.383, 16.342], [7.663, 6.143, 23.46], [4.856, 9.645, 23.414], [7.099, 6.088, 17.308], [4.814, 7.896, 21.458], [1.254, 7.674, 18.601], [8.812, 0.893, 23.034], [2.091, 0.891, 21.653], [0.978, 9.64, 21.938], [5.756, 6.154, 19.69], [9.9, 4.358, 19.374], [6.383, 1.104, 17.63], [6.225, 2.642, 21.936], [1.97, 6.778, 16.858], [10.835, 4.338, 17.589], [0.964, 2.712, 19.737], [2.089, 4.393, 21.658], [2.416, 6.14, 23.476], [4.859, 6.143, 23.412], [4.379, 1.98, 14.589], [7.664, 9.643, 23.463], [8.904, 10.21, 18.532], [0.842, 9.622, 19.693], [10.061, 4.398, 21.452], [4.812, 4.396, 21.455], [10.104, 6.142, 23.416], [6.075, 2.668, 19.832], [2.091, 7.887, 21.656], [4.828, 4.33, 19.367], [6.225, 9.643, 21.939], [5.651, 9.584, 16.226], [6.138, 5.596, 15.629], [7.341, 7.893, 21.646], [5.918, 1.858, 14.169], [3.418, 6.246, 14.816], [8.39, 0.226, 15.056], [0.987, 5.482, 15.006], [10.696, 8.839, 15.366], [3.749, 2.278, 18.605], [5.258, 3.956, 15.83], [5.901, 1.71, 12.633], [8.285, 7.778, 18.396], [2.158, 1.341, 15.676], [11.104, 1.413, 15.825], [8.506, 3.169, 16.506], [10.308, 8.591, 17.217], [5.747, 8.225, 14.873], [4.885, 4.219, 12.136], [10.37, 0.2, 15.329], [2.316, 5.748, 15.735], [8.842, 8.969, 17.601], [6.529, 3.096, 14.693], [8.659, 7.893, 20.182]]}, "run_times": ["melt and quench of 2 cells with the learned potential PET-MAD, 64 runs (164 atoms): 2,331 to 5,961 s each on 4 vCPUs (AMD EPYC, Intel Xeon).", "r²SCAN relaxation, 128 runs (164 atoms): 110 to 1,378 s each on 16 vCPUs (AMD EPYC, Intel Xeon).", "HSE06 single point, 4 runs (164 atoms): 411 to 694 s each on 16 vCPUs (AMD EPYC, Intel Xeon)."]}